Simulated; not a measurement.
{"formula": "La2Cu4Al5", "space_group": "Fmmm", "property": "electric field gradients and quadrupole couplings", "method": {"name": "r²SCAN", "program": "dft", "known_error": "In our tests on 74 crystals, 83 quadrupole couplings of various elements lay typically 10% from the measured ones, and within 25% four times in five, though small ones can be far off."}, "notes": ["The gradients are for atoms at rest. Vzz is the tensor's principal value of largest size. A coupling is the size of eQVzz/h, for the isotope's tabulated quadrupole moment Q (Stone, IAEA, INDC(NDS)-0833, 2021). A site's number counts its element's sites in the structure's order."], "caution": "Some of these results are doubtful; see the notes after them.", "structure": {"cell": {"a": 5.362, "b": 9.707, "c": 15.712}, "sites": [["La", "8i", 0, 0, 0.368], ["Cu", "16m", 0, 0.1644, 0.129], ["Al", "4a", 0, 0, 0], ["Al", "8e", 0.25, 0.25, 0], ["Al", "8f", 0.25, 0.25, 0.25]], "relaxed_in": "r²SCAN", "starting_structure": "a calculated one from the Alexandria database"}, "values": {"sites": {"La": {"Vzz_1e21_V_per_m2": 7.13, "asymmetry": 0.64, "isotope": "139La", "quadrupole_coupling_size_MHz": 35.5, "highest_NQR_line_MHz": 7.28}, "Cu": {"Vzz_1e21_V_per_m2": -2.25, "asymmetry": 0.82, "Vzz_axis": "at 33° to its shortest bond (to Al)", "isotope": "63Cu", "quadrupole_coupling_size_MHz": 12.0, "highest_NQR_line_MHz": 6.63}, "Al1": {"Vzz_1e21_V_per_m2": -1.49, "asymmetry": 0.57, "isotope": "27Al", "quadrupole_coupling_size_MHz": 5.27, "highest_NQR_line_MHz": 1.5}, "Al2": {"Vzz_1e21_V_per_m2": 0.75, "asymmetry": 0.99, "isotope": "27Al", "quadrupole_coupling_size_MHz": 2.65, "highest_NQR_line_MHz": 0.702}, "Al3": {"Vzz_1e21_V_per_m2": -1.38, "asymmetry": 0.58, "isotope": "27Al", "quadrupole_coupling_size_MHz": 4.89, "highest_NQR_line_MHz": 1.39}}}, "ground_state": {"method": "r²SCAN", "program": "dft", "energy_above_hull_meV_per_atom": 79, "magnetic_order": "none"}, "notes_on_the_results": {"notes": ["By Löwdin's projections, Cu's d orbitals hold 9.70 electrons, and dxy + dx²−y² − (dxz + dyz)/2 − dz² is +0.03, with z along the axis of Vzz. These counts move charge from anions to cations, so they compare only between sites with like neighbours, and to about 0.03 electron. A positive imbalance makes Vzz more positive, but uneven p orbitals, which aren't counted, often outweigh it.", "At La, Al1, Al2 and Al3, a coarser mesh of k-points may change the gradient by up to a quarter, or by 0.04 × 10²¹ V/m² where it is small.", "Where the asymmetry is near 1, Vzz's sign and axis say little."]}, "run_times": {"this_property": ["r²SCAN single point with electric field gradients, 2 runs (11 atoms): 8 s (500 k-points) and 14 s (1,029 k-points) on 16 vCPUs (AMD EPYC).", "r²SCAN single point (11 atoms, 500 k-points): 13 s on 16 vCPUs (AMD EPYC).", "Together these used 9.3 vCPU-minutes."]}}